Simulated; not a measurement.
{"formula": "Ba3Ti2O7", "space_group": "Fmm2", "property": "point defect", "of": {"defect": "K on Ba's site", "site": ["Ba", "8c", 0, 0.1835, 0.0014]}, "method": {"name": "DD-RSH-CAM supercell at one k-point, with the atoms held where r²SCAN left them after a search in PBEsol, and corrected for its size", "program": "VASP 6.6.1, with our DFT code for the band gap and the permittivities, and pydefect 0.10.1 for the correction", "known_error": "Four deep acceptors' levels were 0.4 to 1.2 eV deeper than measured."}, "notes": ["VASP then ran DD-RSH-CAM on three of the defect's structures and on the perfect cell, with the atoms held. Those are the states that were stable in r²SCAN or might become so, and the hybrid hasn't tested any other charge. The valence-band top is the perfect cell's highest level, moved by r²SCAN's step from its k-point to the true top, and the gap of 5.0 eV is DD-RSH-CAM's by our DFT code. DD-RSH-CAM's share of exact exchange falls from 100% at short range to 20% at long range, which is the inverse of the crystal's electronic permittivity, and is half way between at 0.3 Å. Where a band edge is made of d levels whose shell isn't full, DD-RSH-CAM's gap can be far too wide: by 1 to 3 eV in the monoxides from MnO to NiO (Liu et al., 2020, J. Phys.: Condens. Matter 32, 015502). In our tests it is 0.7 eV too wide in TiO₂, whose shell is empty, and in LiCoO₂, whose cobalt has no moment, it is 6.5 eV where HSE06 gives 4.2.", "This K has no valence electron left to give once the defect's charge is −1, so at +1 the further holes are on the host's atoms, some of which may have formed a new bond. Only the nearest neighbours are listed, so longer bonds may be left out.", "The remaining notes are on the crystal's structure and ground state.", "The gap in r²SCAN is typically 20 to 30% too narrow, by our tests."], "caution": "Some of these results are doubtful; see the notes after them.", "structure": {"cell": {"a": 5.697, "b": 21.234, "c": 5.714}, "sites": [["Ba", "4a", 0, 0, 0], ["Ba", "8c", 0, 0.1835, 0.0014], ["Ti", "8c", 0, 0.095, 0.4882], ["O", "4a", 0, 0, 0.5147], ["O", "8c", 0, 0.1861, 0.5142], ["O", "16e", 0.245, 0.0945, 0.2659]], "relaxed_in": "r²SCAN", "starting_structure": "a calculated one from the Materials Project"}, "values": {"host_band_gap_eV": 5.03, "stable_charges": null, "transition_levels": [{"charges": "+1/0", "above_valence_band_eV": null, "below_conduction_band_eV": null}, {"charges": "0/-1", "above_valence_band_eV": null, "below_conduction_band_eV": null}]}, "ground_state": {"method": "r²SCAN", "program": "our DFT code", "energy_above_hull_meV_per_atom": 5, "magnetic_order": "none"}, "notes_on_the_results": {"notes": ["Charges from +1 to −1 were calculated, in a supercell of 108 atoms whose images lie 12.1 Å apart. There, at one mean-value k-point, away from Γ, VASP relaxed eight defect structures with PBEsol, and then, with r²SCAN, the best at each charge that the defect held. A relaxation stops, often at its first step in the second functional, once it is predicted to gain under 4 meV more in the first or 8 meV in the second, and that gain is counted. One that runs out of steps may have up to 50 meV left. The size correction (after Kumagai and Oba) uses a static permittivity of 27 to 50 by axis. Of two sites it is on the one that is lowest at a charge of −1, by 0.52 eV in PBEsol. Its other charges were started only there, and on another site its levels may differ.", "The study in r²SCAN has these doubts. A hole traps itself beside it by 0.58 eV, and in the perfect crystal by 0.47 eV, so the defect hardly binds it, and the energy and levels at a charge of 0 aren't counted. The hybrid ran only on its structures, so a level beside a charge of 0 isn't settled here either.", "As the Fermi level rises through the gap, the defect's charge seems to go from +1 to 0, then −1. (+1/0) isn't settled, and came out 0.92 eV above the valence-band top and 4.11 eV below the conduction-band bottom. (0/−1) isn't settled, and came out 1.36 eV above the valence-band top and 3.67 eV below the conduction-band bottom.", "Counting from the valence-band top, the study from r²SCAN's energies, in HSE06's gap of 3.9 eV, has (0/−1) at 0.58 eV. That puts (0/−1) 3.29 eV below HSE06's conduction-band bottom. That study's energy at a charge of 0 isn't plain r²SCAN's, whose self-interaction tends to spread a carrier. The trapped hole's energy is taken from its orbital, as calculated in the same structure without that carrier. Not all of that study's levels are settled.", "At a charge of −1, it has 9 O at 2.77 to 2.96 Å and 1 Ti at 3.33 Å, where Ba had 9 O at 2.74 to 2.93 Å and 1 Ti at 3.36 Å. At a charge of 0, with one unpaired electron and 86% of the atoms' spin on two O, it has 9 O at 2.78 to 3.03 Å and 2 Ti at 3.36 Å, where Ba had 9 O at 2.74 to 2.93 Å and 2 Ti at 3.36 to 3.41 Å. At a charge of +1, it has 8 O at 2.55 to 2.86 Å, where Ba had 9 O at 2.74 to 2.93 Å (of which 1 O is now 3.33 Å away), and lies 0.3 Å off the site, and 2 O atoms have moved 0.6 to 0.8 Å off their sites.", "At a charge of +1, DD-RSH-CAM leaves a force of 1.4 eV/Å, net of any in the perfect cell, on an atom, so that state might gain up to some tenths of an eV by relaxing. With self-interaction taken out, the study in r²SCAN traps a hole 0.58 eV from the valence-band top, at a charge of 0. Methods can differ by half an eV or more on such a carrier, even on one structure.", "No starting structure put a second hole into the first one's distortion, so a state with two may lie lower than any here, which would deepen its level or add one."]}, "run_times": {"this_property": ["Our DFT code, r²SCAN DFPT permittivity and Born charges with their ground state (12 atoms, 96 k-points, further k-points of its own for the field's response): 16 s on 16 vCPUs (AMD EPYC).", "Our DFT code, RPA@r²SCAN dielectric matrix at one q-point with its ground state (12 atoms, 9 k-points, 721 empty bands, 150 eV screening cutoff): 28 s on 16 vCPUs (AMD EPYC).", "Our DFT code, DD-RSH-CAM single point (12 atoms, 64 k-points): 22 min on 16 vCPUs (AMD EPYC).", "Our DFT code, DD-RSH-CAM's screened stand-in single point with band energies (12 atoms, 64 k-points, bands at 2 k-points): 22 min on 16 vCPUs (AMD EPYC).", "Our DFT code, r²SCAN single point (12 atoms, 64 k-points): 15 s on 4 vCPUs (Intel Xeon Platinum 8375C).", "Our DFT code, HSE06 single point with band energies (12 atoms, 64 k-points, bands at 2 k-points): 19 min on 16 vCPUs (AMD EPYC).", "Our DFT code, r²SCAN single point with band energies (12 atoms, 135 k-points, bands at 4 k-points): 16 s on 4 vCPUs (AMD EPYC).", "Our DFT code, r²SCAN DFPT Γ-point phonons, permittivity and Born charges with their ground state (12 atoms, 96 k-points, further k-points of its own for the field's response): 36 s on 16 vCPUs (AMD EPYC).", "pydefect, finite-size charge corrections, 18 runs: 2 to 5 s each on 4 vCPUs, summing to 54 s.", "Its runs, timed or not, include those on the perfect crystal, and the semilocal search for the defect's structures."]}}